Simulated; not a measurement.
{"formula": "HfFeSi", "space_group": "Pnma", "property": "vacancy", "of": {"defect": "Fe vacancy", "charge": 0}, "method": {"name": "r²SCAN supercell, relaxed in a fixed cell", "program": "dft", "known_error": "In 25 pure metals the vacancy's energy was 0.3 eV from the measured one on average and up to 1.1 eV off; no alloy or metallic compound was checked, and of magnetic compounds only two oxides, whose O vacancies were 0.3 and 0.9 eV too high."}, "notes": ["It is in a ferromagnetic supercell of 48 atoms that repeats every 9.7 Å.", "In the compound the chemical potential of Fe is at most its element's, and wherever it is lower, the vacancy costs less by as much.", "The values leave out spin–orbit coupling.", "The remaining notes are on the crystal's structure and ground state.", "r²SCAN can give a metal moments that are too large, or that the real one lacks, and can choose the wrong order."], "values": {"formation_energy_with_its_atom_put_in_its_element_eV": 2.04, "the_same_with_no_atom_moved_eV": 2.17, "element_as": "ferromagnetic bcc Fe (space group Im-3m)", "change_of_net_moment_muB": -2.2}, "structure": {"cell": {"a": 6.523, "b": 3.618, "c": 7.575}, "sites": [["Hf", "4c", -0.0339, 0.25, 0.1757], ["Fe", "4c", 0.3687, 0.25, 0.9398], ["Si", "4c", 0.236, 0.25, 0.6265]], "relaxed_in": "r²SCAN", "starting_structure": "a calculated one from the Materials Project"}, "ground_state": {"method": "r²SCAN", "program": "dft", "energy_above_hull_meV_per_atom": 0, "magnetic_order": "ferromagnetic"}, "notes_on_the_results": {"notes": ["Relaxing moves the nearest atoms: 4 Si by between 0.09 Å inwards and 0.06 Å outwards; 2 Fe by 0.08 Å outwards.", "A learned potential (PET-OMat) gave DFT its first guess, and found no other low minimum by pushing the atoms around this vacancy."]}, "run_times": {"this_property": ["The learned potential PET-OMat, relaxations of a supercell with a vacancy (47 atoms, 1 defect position): 33 s on 16 vCPUs (AMD EPYC).", "r²SCAN relaxation in a fixed cell, 2 runs (3×3×3 k-mesh, spin-polarised): 2.5 min (48 atoms, 4 steps) and 3.2 min (47 atoms, 5 steps) on 16 vCPUs (Intel Xeon).", "r²SCAN single point, 3 runs (spin-polarised): from 24 s (12 atoms, 864 k-points) to 10 min (47 atoms, 6×6×6 k-mesh) on 16 vCPUs (Intel Xeon), summing to 12 min.", "r²SCAN single point (12 atoms, 108 k-points, spin-polarised): 31 s on 4 vCPUs (Intel Xeon).", "Together these used 5.0 vCPU-hours.", "Its runs, timed or not, include those on the perfect crystal, but not any shared ones behind its element's energy."]}}